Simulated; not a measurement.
{"formula": "FeWN2", "space_group": "P6_3/mmc", "property": "surface energy and work function", "of": {"face": "(0 0 0 1)", "termination": "half a plane of Fe, with N at 1.45 Å beneath it as cut"}, "method": {"name": "r²SCAN on a slab", "program": "dft", "known_error": "In our r²SCAN tests on four faces of Fe and Ni, work functions were 0.25 to 1.0 eV too low, and Fe's mean surface energy matched measurement; other magnets' are untested."}, "notes": ["The slab was started in the crystal's magnetic order, and no other was tried at the face.", "The surface stress is rough: in our test on one face of a metal, it went from 0.8 to 1.9 N/m with the mesh and the thickness.", "The moments are sizes, for each element's outermost atoms, however deep those lie. Each is within a sphere whose radius is about 0.4 of its atom's shortest bond, so a change in that bond at the face changes the value by that alone.", "The cut leaves half of one plane on each side, and a face that ends in a whole plane can have very different values.", "The cut breaks 42.1 Fe–N (2.20 Å), 28.0 Fe–Fe (2.87 Å) and 14.0 Fe–W (2.75 Å) bonds per nm², for the two new faces together.", "The slab is bare and stoichiometric. A learned potential (PET-OMat) chose its cut and starting positions, from which r²SCAN relaxed it. A reconstruction may have been missed, and no other thickness was tried.", "The values leave out spin–orbit coupling.", "The remaining notes are on the crystal's structure and ground state.", "r²SCAN can give a metal moments that are too large, or that the real one lacks, and can choose the wrong order."], "structure": {"cell": {"a": 2.87, "c": 11.011}, "sites": [["Fe", "2a", 0, 0, 0], ["W", "2b", 0, 0, 0.25], ["N", "4f", "1/3", "2/3", 0.1316]], "relaxed_in": "r²SCAN", "starting_structure": "a calculated one from the Materials Project", "slab": {"atoms": 16, "thickness_A": 11.0, "surface_cell": {"a": 2.87, "b": 4.97, "gamma": 90.0}}}, "values": {"surface_energy_J_per_m2": 2.19, "work_function_eV": 3.48, "tensile_surface_stress_averaged_over_directions_N_per_m": 0.7, "outer_atoms_move_out_from_slab_middle_A": {"Fe": -0.25}, "moment_within_spheres_of_topmost_atoms_μB": {"Fe": 3.12}, "their_moment_within_spheres_in_the_crystal_μB": {"Fe": 3.36}}, "ground_state": {"method": "r²SCAN", "program": "dft", "energy_above_hull_meV_per_atom": 0, "magnetic_order": "antiferromagnetic"}, "run_times": {"this_property": ["The learned potential PET-OMat, first guess at the structure, which DFT may not use (8 atoms): 7 s on 4 vCPUs (Intel Xeon).", "The learned potential PET-OMat, screening and relaxations of candidate slabs, 3 runs (at most 96 atoms): from 27 s (1 face) to 4.2 min (13 faces) on 16 vCPUs, summing to 5.7 min.", "r²SCAN relaxation in a fixed cell (48 atoms, 39 k-points, spin-polarised, cell with vacuum, 8 steps): 8 s on one H100 GPU.", "r²SCAN relaxation in a fixed cell, 2 runs (spin-polarised, cell with vacuum): 76 s (16 atoms, 104 k-points, 6 steps) and 2.0 min (40 atoms, 52 k-points, 8 steps) on 16 vCPUs (Intel Xeon).", "r²SCAN single point (48 atoms, 76 k-points, spin-polarised, cell with vacuum): 7 s on one H100 GPU.", "r²SCAN single point, 3 runs (spin-polarised): from 5.5 min (8 atoms, 2,565 k-points) to 8.0 min (16 atoms, 1,254 k-points) on 4 vCPUs (Intel Xeon), summing to 20 min.", "r²SCAN single point, 2 runs (spin-polarised, cell with vacuum): 51 s (16 atoms, 209 k-points) and 2.0 min (40 atoms, 95 k-points) on 16 vCPUs (Intel Xeon).", "Together these used 4.5 vCPU-hours and 15 s of an H100.", "These runs were for 3 cuts of its faces together."]}}